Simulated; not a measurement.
{"formula": "NaLaOsH6", "space_group": "F-43m", "property": "effective masses", "method": {"name": "r²SCAN without spin–orbit coupling or phonons, as the bare bands' conductivity masses, averaged over each edge's carriers at 300 K", "program": "The DFT code and BoltzTraP2 26.3.1"}, "notes": ["The distance to the next band is the least at one k-point, among the states within 0.1 eV of the edge.", "Spin–orbit coupling on its heavy atoms can change the masses markedly.", "Spin–orbit coupling splits a degenerate valence top, and in our tests on nine cubic crystals made the holes' density-of-states mass 1.8 times lighter.", "The remaining notes are on the crystal's structure and ground state.", "The gap in r²SCAN is typically 20 to 30% too narrow, by our tests.", "With spin–orbit coupling a gap in r²SCAN is usually too narrow, so it needn't be nearer the real one than the gap without."], "caution": "Some of these results are doubtful; see the notes after them.", "values": {"electron_mass_mₑ": 0.89, "electron_density_of_states_mass_mₑ": 1.8, "effective_density_of_conduction_states_at_300_K_per_cm3": 5.9e+19, "conduction_bottom_at": "X", "distance_to_the_next_conduction_band_eV": 1.03, "hole_mass_mₑ": 5.6, "hole_density_of_states_mass_mₑ": 10, "effective_density_of_valence_states_at_300_K_per_cm3": 7.9e+20, "valence_top_at": "Γ", "distance_to_the_next_valence_band_eV": 0.0}, "structure": {"cell": {"a": 7.326}, "sites": [["Na", "4a", 0, 0, 0], ["La", "4b", 0.5, 0.5, 0.5], ["Os", "4c", 0.25, 0.25, 0.25], ["H", "24g", 0.0159, 0.25, 0.25]], "relaxed_in": "r²SCAN", "starting_structure": "a calculated one, made by putting other elements into a structure from the Materials Project or the Crystallography Open Database and relaxing it with the learned potential PET-OMat"}, "ground_state": {"method": "r²SCAN", "program": "dft", "energy_above_hull_meV_per_atom": 0, "magnetic_order": "none"}, "notes_on_the_results": {"notes": ["Three bands meet at the valence top, to within 5 meV."], "on_the_method": {"known_error": "We have no test on bands as narrow as its holes', whose masses depend strongly on the functional, and whose real carriers often hop as small polarons."}}, "run_times": {"this_property": ["r²SCAN single point with band energies, 3 runs (9 atoms, 5×5×5 k-mesh): from 9 s (bands at 29 k-points) to 14 s (bands at 123 k-points) on 4 vCPUs (Intel Xeon), summing to 32 s.", "r²SCAN single point with band energies, 2 runs (9 atoms, 5×5×5 k-mesh, bands at 320 k-points): 6 to 7 s each on 16 vCPUs.", "BoltzTraP2, band interpolation and Boltzmann transport (9 atoms, 4 bands, 179 irreducible k-points): 8 s on 4 vCPUs (AMD EPYC).", "Together these used 6.1 vCPU-minutes."]}}